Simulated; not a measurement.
{"formula": "Mg2GeO4", "space_group": "Pnma", "property": "band gap", "method": {"name": "HSE06, without phonons or spin–orbit coupling, but for the values that name the coupling", "program": "dft"}, "notes": ["The remaining notes are on the crystal's structure and ground state.", "A real form can lie above another if it is made at high pressure or temperature. DFT can also misrank two forms, as r²SCAN puts rutile above anatase, and hcp Co above bcc."], "structure": {"cell": {"a": 10.293, "b": 6.023, "c": 4.913}, "sites": [["Mg", "4a", 0, 0, 0], ["Mg", "4c", 0.2243, 0.25, 0.4928], ["Ge", "4c", 0.4053, 0.25, 0.9356], ["O", "4c", 0.06, 0.25, 0.7292], ["O", "4c", 0.4082, 0.25, 0.2883], ["O", "8d", 0.1647, 0.521, 0.2661]], "relaxed_in": "r²SCAN", "starting_structure": "a calculated one from the Materials Project"}, "values": {"band_gap_eV": 5.47, "gap_type": "direct", "valence_top_at": "Γ", "conduction_bottom_at": "Γ", "least_direct_gap_eV": 5.47, "band_gap_with_spin_orbit_eV": 5.47}, "measured": ["Measured on Mg2GeO4 (spinel, Fd-3m): optical gap 5.1 eV (film, spectroscopic ellipsometry)."], "ground_state": {"method": "r²SCAN", "program": "dft", "energy_above_hull_meV_per_atom": 18, "band_gap_eV": 4.36, "magnetic_order": "none"}, "notes_on_the_results": {"notes": ["Spin–orbit coupling doesn't change the gap in r²SCAN on this structure, and so is taken not to change HSE06's.", "The remaining notes are on the crystal's structure and ground state.", "The crystal lies 18 meV per atom above another structure of this formula, a measured one (COD 9010486) in space group Fd-3m."], "on_the_method": {"known_error": "In our tests on crystals other than halides to which it gave 4 to 6 eV, HSE06 missed 14 measured band gaps by 0.4 eV on average, nearly always too narrow, and 28 edges of absorption by as much, either way."}}, "run_times": {"this_property": ["HSE06 single point (28 atoms, 16 k-points): 57 s on 16 vCPUs (AMD EPYC).", "r²SCAN+SOC single point with band energies (28 atoms, 36 k-points, with a search for the band edges): 8.1 min on 16 vCPUs (AMD EPYC).", "Together these used 2.4 vCPU-hours.", "Of these, the runs added for a study of the band edges with spin–orbit coupling used 2.2 vCPU-hours."]}}